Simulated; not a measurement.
{"material": "K(110) on N-ended TaN(0001) (tungsten carbide structure)", "family": "metal films on conducting carbides and nitrides", "design": {"metal": "K(110)", "substrate": "theta-TaN(0001):N"}, "interface": "K(110) on N-ended TaN(0001) (tungsten carbide structure)", "metal_structure": "bcc", "model": "A clean film on a clean face, at 0 K. It is strained to a common cell with at least six of its atoms to a layer, and never to a smaller one or a multiple of that, even where the two lattices match, so it usually meets the face at many different sites. The work of adhesion is the work to part them, or twice the metal's surface energy if that is less. The contact angle follows from it by the Young–Dupré equation.", "method": "r²SCAN+rVV10 with PAW at 450 eV, in the DFT code. The learned potential PET-MAD searched for the face's reconstruction and the film's placing, and DFT relaxed the lowest that it found, with the ceramic's lower half held and the film's outer layers rigid. There is no dipole correction. Each material's crystal and surface energy, and an insulator's band edges, were calculated once beforehand, and aren't among this design's timed runs.", "check_against_measurements": {"summary": "The work of adhesion was compared with published wetting, mostly read at second hand (Samsonov 1980, Xiao 1996, Nicholas 1998, Frage 2002, and others). Nearly all is of liquid drops, whose works were divided by 0.78, the median ratio of the liquids' measured tensions to the calculated surface energies. Only six pairs on these crystals were scored, too few for a verdict. Changes between Ag, Cu, Co and Ni on TiN were 0.89 J/m² off, against 1.68 for predicting none. The one change of substrate was 2.7 J/m² off, against a single doubtful angle for Co on ZrN, so the least change is supported only for a change of metal. On TiN and TiC, Ag, Cu, Co and Sn came out 0.5 to 1.2 J/m² too high. Pairs that reacted in the laboratory or were disputed were left out, though some are allowed here, such as Co on TiC. The angle was not scored, and the height is unchecked. Those six are all on the rock salt structure. Two that were found later, Cu on Mo₂C and Ag on Ti₂SnC, were missed by 0.1 and 0.2 J/m². The second was calculated to wet fully, so its value is just twice silver's surface energy. The other structures are unchecked, as are films of Sb, Bi and compounds.", "properties": {"work of adhesion": {"bar": "missed, with an error in a change of 1.30 J/m² where at most 0.45 was allowed, on 4 independent changes where 8 were needed", "least_change_taken_as_resolved": "1.5 J/m²"}}}, "warnings": ["This face's ending names its highest atoms, or an ionic crystal's highest cation, which needn't make up its whole outer plane."], "caution": "Some of these results are doubtful; see the notes after them.", "work_of_adhesion_J_per_m2": 0.26, "work_to_part_J_per_m2": 1.89, "work_to_part_before_sides_relax_J_per_m2": 2.07, "work_to_part_by_PET_MAD_J_per_m2": 1.73, "given_back_as_sides_relax_J_per_m2": {"film": 0.07, "ceramic": 0.11}, "contact_angle_degrees": 0, "metal_surface_energy_J_per_m2": 0.13, "ceramic_surface_energy_mean_of_both_faces_J_per_m2": 4.51, "first_layer_above_highest_ceramic_atom_angstrom": 2.04, "first_layer_to_nearest_ceramic_atom": {"K–Ta": {"least_angstrom": 3.27, "mean_angstrom": 3.45, "film_atoms": 6, "film_atoms_near_the_least": 6, "near_means_within_angstrom": 0.35}, "K–N": {"least_angstrom": 2.54, "mean_angstrom": 2.59, "film_atoms": 6, "film_atoms_near_the_least": 6, "near_means_within_angstrom": 0.35}}, "in_the_top_angstrom_of_a_cell_of_the_bare_face": "1 N", "area_angstrom2": 118.9, "film_principal_strains": [0.0263, -0.0281], "angle_as_laid_between_film_shortest_in_plane_bond_and_face_shortest_repeat_degrees": 10.9, "k_mesh": [3, 2, 1], "crystals": ["TaN is indexed in P-6m2, with a = 2.930 Å, c = 2.880 Å, as DFT relaxed it. It started from the Crystallography Open Database's entry 1538016, which PET-MAD relaxed first."], "structure_relaxed_by_PET_MAD": {"cell_angstrom": [[-7.325, -7.612, 0.0], [5.86, -10.149, 0.0], [0.0, 0.0, 31.616]], "elements": ["Ta", "Ta", "Ta", "Ta", "Ta", "Ta", "Ta", "Ta", "Ta", "Ta", "Ta", "Ta", "Ta", "Ta", "Ta", "Ta", "N", "N", "N", "N", "N", "N", "N", "N", "N", "N", "N", "N", "N", "N", "N", "N", "Ta", "Ta", "Ta", "Ta", "Ta", "Ta", "Ta", "Ta", "Ta", "Ta", "Ta", "Ta", "Ta", "Ta", "Ta", "Ta", "N", "N", "N", "N", "N", "N", "N", "N", "N", "N", "N", "N", "N", "N", "N", "N", "Ta", "Ta", "Ta", "Ta", "Ta", "Ta", "Ta", "Ta", "Ta", "Ta", "Ta", "Ta", "Ta", "Ta", "Ta", "Ta", "N", "N", "N", "N", "N", "N", "N", "N", "N", "N", "N", "N", "N", "N", "N", "N", "K", "K", "K", "K", "K", "K", "K", "K", "K", "K", "K", "K", "K", "K", "K", "K", "K", "K", "K", "K", "K", "K", "K", "K"], "positions_angstrom": [[0.004, -15.227, 5.5], [1.469, -12.69, 5.5], [-1.46, -12.69, 5.5], [2.934, -10.152, 5.5], [0.004, -10.152, 5.5], [-2.925, -10.152, 5.5], [-2.925, -15.227, 5.5], [1.469, -7.615, 5.5], [-1.46, -7.615, 5.5], [-4.39, -7.615, 5.5], [-4.39, -12.69, 5.5], [0.004, -5.078, 5.5], [-2.925, -5.078, 5.5], [-5.855, -10.152, 5.5], [-1.46, -2.54, 5.5], [-7.32, -7.615, 5.5], [-2.93, -13.532, 6.962], [-1.465, -10.994, 6.962], [-4.395, -10.994, 6.962], [-0.0, -8.457, 6.962], [-2.93, -8.457, 6.962], [-5.86, -8.457, 6.962], [1.464, -5.92, 6.962], [-1.465, -5.92, 6.962], [-4.395, -5.92, 6.962], [-1.465, -16.069, 6.962], [-0.0, -3.382, 6.962], [-2.93, -3.382, 6.962], [-0.0, -13.532, 6.962], [4.394, -10.994, 6.962], [1.464, -10.994, 6.962], [2.929, -8.457, 6.962], [-0.0, -15.224, 8.377], [1.465, -12.686, 8.377], [-1.465, -12.686, 8.377], [2.93, -10.149, 8.377], [-0.0, -10.149, 8.377], [-2.93, -10.149, 8.377], [4.395, -7.612, 8.377], [1.465, -7.612, 8.377], [-1.465, -7.612, 8.377], [-4.395, -7.612, 8.377], [2.93, -5.075, 8.377], [-0.0, -5.075, 8.377], [-2.93, -5.075, 8.377], [1.465, -2.537, 8.377], [-1.465, -2.537, 8.377], [0.0, 0.0, 8.377], [-2.932, -13.528, 9.772], [-1.461, -10.994, 9.771], [-4.397, -10.995, 9.768], [-0.002, -8.456, 9.784], [-2.93, -8.452, 9.771], [-5.858, -8.454, 9.775], [1.467, -5.916, 9.772], [-1.466, -5.919, 9.771], [-4.395, -5.922, 9.771], [-1.466, -16.069, 9.771], [-0.0, -3.381, 9.771], [-2.931, -3.38, 9.77], [-0.001, -13.528, 9.781], [4.393, -10.992, 9.772], [1.462, -10.995, 9.771], [2.93, -8.456, 9.772], [-0.001, -15.216, 11.311], [1.463, -12.68, 11.308], [-1.46, -12.674, 11.321], [2.935, -10.144, 11.298], [-0.003, -10.139, 11.318], [-2.925, -10.142, 11.271], [-2.935, -15.22, 11.294], [1.469, -7.604, 11.316], [-1.46, -7.606, 11.322], [-4.39, -7.605, 11.334], [-4.392, -12.675, 11.323], [0.002, -5.058, 11.296], [-2.926, -5.069, 11.293], [-5.854, -10.141, 11.313], [-1.466, -2.531, 11.31], [-7.324, -7.598, 11.313], [-2.928, -13.524, 12.403], [-1.47, -10.976, 12.413], [-4.379, -10.968, 12.404], [0.019, -8.442, 12.451], [-2.915, -8.46, 12.407], [-5.86, -8.452, 12.417], [1.464, -5.909, 12.409], [-1.458, -5.897, 12.404], [-4.387, -5.9, 12.409], [-1.464, -16.057, 12.411], [0.007, -3.373, 12.416], [-2.918, -3.376, 12.402], [0.001, -13.537, 12.441], [4.401, -10.983, 12.412], [1.474, -10.995, 12.4], [2.939, -8.453, 12.419], [-7.313, -9.252, 14.485], [-7.333, -13.952, 14.508], [-5.691, -17.199, 14.496], [-11.469, -11.905, 14.485], [-10.307, -17.677, 14.554], [-1.903, -14.5, 14.515], [-6.078, -6.548, 18.456], [-5.418, -11.241, 18.497], [-4.574, -15.704, 18.609], [-9.757, -10.227, 18.562], [-9.062, -15.04, 18.643], [-8.206, -19.556, 18.448], [-7.874, -8.416, 22.367], [-7.141, -13.068, 22.367], [-6.409, -17.719, 22.367], [-11.536, -12.222, 22.367], [-10.804, -16.874, 22.367], [-2.746, -13.913, 22.367], [-6.043, -6.513, 26.116], [-5.31, -11.165, 26.116], [-4.578, -15.816, 26.116], [-9.705, -10.319, 26.116], [-8.972, -14.97, 26.116], [-8.24, -19.622, 26.116]]}, "structure_relaxed_by_DFT": {"cell_angstrom": [[-7.325, -7.612, 0.0], [5.86, -10.149, 0.0], [0.0, 0.0, 31.616]], "elements": ["Ta", "Ta", "Ta", "Ta", "Ta", "Ta", "Ta", "Ta", "Ta", "Ta", "Ta", "Ta", "Ta", "Ta", "Ta", "Ta", "N", "N", "N", "N", "N", "N", "N", "N", "N", "N", "N", "N", "N", "N", "N", "N", "Ta", "Ta", "Ta", "Ta", "Ta", "Ta", "Ta", "Ta", "Ta", "Ta", "Ta", "Ta", "Ta", "Ta", "Ta", "Ta", "N", "N", "N", "N", "N", "N", "N", "N", "N", "N", "N", "N", "N", "N", "N", "N", "Ta", "Ta", "Ta", "Ta", "Ta", "Ta", "Ta", "Ta", "Ta", "Ta", "Ta", "Ta", "Ta", "Ta", "Ta", "Ta", "N", "N", "N", "N", "N", "N", "N", "N", "N", "N", "N", "N", "N", "N", "N", "N", "K", "K", "K", "K", "K", "K", "K", "K", "K", "K", "K", "K", "K", "K", "K", "K", "K", "K", "K", "K", "K", "K", "K", "K"], "positions_angstrom": [[0.004, -15.227, 5.5], [1.469, -12.69, 5.5], [-1.46, -12.69, 5.5], [2.934, -10.152, 5.5], [0.004, -10.152, 5.5], [-2.925, -10.152, 5.5], [-2.925, -15.227, 5.5], [1.469, -7.615, 5.5], [-1.46, -7.615, 5.5], [-4.39, -7.615, 5.5], [-4.39, -12.69, 5.5], [0.004, -5.078, 5.5], [-2.925, -5.078, 5.5], [-5.855, -10.152, 5.5], [-1.46, -2.54, 5.5], [-7.32, -7.615, 5.5], [-2.93, -13.532, 6.962], [-1.465, -10.994, 6.962], [-4.395, -10.994, 6.962], [-0.0, -8.457, 6.962], [-2.93, -8.457, 6.962], [-5.86, -8.457, 6.962], [1.464, -5.92, 6.962], [-1.465, -5.92, 6.962], [-4.395, -5.92, 6.962], [-1.465, -16.069, 6.962], [-0.0, -3.382, 6.962], [-2.93, -3.382, 6.962], [-0.0, -13.532, 6.962], [4.394, -10.994, 6.962], [1.464, -10.994, 6.962], [2.929, -8.457, 6.962], [0.0, -15.224, 8.377], [1.465, -12.686, 8.377], [-1.465, -12.686, 8.377], [2.93, -10.149, 8.377], [0.0, -10.149, 8.377], [-2.93, -10.149, 8.377], [4.395, -7.612, 8.377], [1.465, -7.612, 8.377], [-1.465, -7.612, 8.377], [-4.395, -7.612, 8.377], [2.93, -5.075, 8.377], [0.0, -5.075, 8.377], [-2.93, -5.075, 8.377], [1.465, -2.537, 8.377], [-1.465, -2.537, 8.377], [0.0, 0.0, 8.377], [-2.935, -13.531, 9.767], [-1.464, -10.997, 9.766], [-4.399, -10.997, 9.764], [-0.002, -8.459, 9.784], [-2.931, -8.456, 9.765], [-5.861, -8.458, 9.773], [1.464, -5.921, 9.766], [-1.47, -5.923, 9.767], [-4.397, -5.925, 9.768], [-1.466, -16.072, 9.77], [-0.0, -3.386, 9.77], [-2.93, -3.381, 9.767], [-0.003, -13.53, 9.782], [4.391, -10.996, 9.768], [1.461, -10.999, 9.765], [2.927, -8.456, 9.77], [-0.006, -15.236, 11.329], [1.45, -12.676, 11.33], [-1.452, -12.672, 11.338], [2.939, -10.16, 11.308], [-0.01, -10.143, 11.333], [-2.929, -10.15, 11.27], [-2.953, -15.228, 11.304], [1.474, -7.608, 11.328], [-1.465, -7.62, 11.341], [-4.396, -7.615, 11.348], [-4.394, -12.689, 11.342], [0.003, -5.055, 11.3], [-2.915, -5.091, 11.305], [-5.853, -10.159, 11.328], [-1.487, -2.544, 11.325], [-7.326, -7.6, 11.323], [-2.9, -13.53, 12.401], [-1.455, -10.978, 12.419], [-4.354, -10.967, 12.406], [0.044, -8.439, 12.465], [-2.9, -8.462, 12.407], [-5.848, -8.452, 12.419], [1.474, -5.906, 12.406], [-1.433, -5.899, 12.409], [-4.367, -5.896, 12.409], [-1.454, -16.055, 12.418], [0.021, -3.363, 12.42], [-2.916, -3.39, 12.406], [0.019, -13.554, 12.458], [4.423, -10.989, 12.415], [1.491, -10.991, 12.403], [2.954, -8.466, 12.425], [-7.32, -9.24, 14.48], [-7.315, -13.913, 14.51], [-5.654, -17.183, 14.499], [-11.413, -11.936, 14.495], [-10.263, -17.681, 14.54], [-1.842, -14.494, 14.507], [-6.038, -6.566, 18.64], [-5.323, -11.249, 18.652], [-4.553, -15.795, 18.751], [-9.697, -10.298, 18.687], [-9.003, -14.973, 18.703], [-8.206, -19.61, 18.634], [-7.88, -8.417, 22.39], [-7.148, -13.069, 22.39], [-6.416, -17.721, 22.39], [-11.543, -12.223, 22.39], [-10.81, -16.875, 22.39], [-2.753, -13.915, 22.39], [-6.049, -6.514, 26.139], [-5.317, -11.166, 26.139], [-4.584, -15.818, 26.139], [-9.712, -10.32, 26.139], [-8.979, -14.972, 26.139], [-8.247, -19.624, 26.139]]}, "work_of_adhesion_is_capped": "The calculated work to part is larger than the metal's own work of cohesion, so the work of adhesion is the latter. The work to part is the interface's, and a margin of under about 0.1 J/m² doesn't settle which would break first.", "notes_on_the_results": {"warnings": ["The first layer's atoms have moved sideways against one another by 0.7 Å in rms, so that layer has turned or rearranged under the rest of the film, and the results are for that structure. In PET-MAD this placing takes 1.73 J/m² to part, against a median of 1.73 for all 16."]}, "run_times": ["search of a film's placings with PET-MAD (120 atoms): 93 s on 16 vCPUs (AMD EPYC).", "r²SCAN+rVV10 relaxation of a slab, 5 runs (24 to 120 atoms): 45 to 276 s each on 16 vCPUs (AMD EPYC, Intel Xeon)."]}